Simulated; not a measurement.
{"formula": "Y3ScC2", "space_group": "C2/m", "property": "plasma frequency and Fermi velocity", "method": {"name": "r²SCAN+rVV10", "program": "The DFT code and BoltzTraP2 26.3.1", "known_error": "In our tests on 28 metals, its plasma frequencies missed the measured ones by 13% in the median and were mostly too high, most of all in the magnets Fe and FeSn, at 1.7 and 2.6 times the measured."}, "notes": ["BoltzTraP2 interpolated the bands from 574 irreducible k-points. The sums over the Fermi surface are at 300 K, without spin–orbit coupling. The plasma frequency is Drude's, unscreened. All electrons are taken to have one mean free path λ, which isn't calculated. Correlations that make electrons heavier are left out.", "These are the figures of the magnetic order that is given, and can change much with that order.", "The remaining notes are on the crystal's structure and ground state.", "r²SCAN+rVV10 can give a metal moments that are too large, or that the real one lacks, and can choose the wrong order."], "values": {"plasma_frequency_eV": 2.03, "rms_fermi_velocity_1e5_m_per_s": 2.9, "resistivity_times_mean_free_path_1e-16_ohm_m2": 36.1, "lowest_plasma_frequency_eV": 1.27, "highest_plasma_frequency_eV": 2.5, "resistivity_times_mean_free_path_along_best_axis_1e-16_ohm_m2": 24.2, "resistivity_times_mean_free_path_along_worst_axis_1e-16_ohm_m2": 83.9, "spin_polarisation_of_current_percent": 3}, "structure": {"cell": {"a": 15.675, "b": 3.544, "c": 12.248, "beta": 130.19}, "sites": [["Y", "4i", 0.1351, 0, 0.4512], ["Y", "4i", 0.1379, 0, 0.9465], ["Y", "4i", 0.3624, 0, 0.8006], ["Sc", "4i", 0.3486, 0, 0.2911], ["C", "4i", 0.2452, 0, 0.8671], ["C", "4i", 0.2522, 0, 0.3744]], "relaxed_in": "r²SCAN+rVV10", "starting_structure": "a calculated one from the Alexandria database"}, "ground_state": {"method": "r²SCAN+rVV10", "program": "dft", "energy_above_hull_meV_per_atom": 23, "magnetic_order": "ferromagnetic", "kind_of_order_is_decided_in_this_method": false}, "notes_on_the_results": {"notes": ["The plasma frequency is 2.50 eV along b, 2.12 along c and 1.27 normal to the bc plane, with a root mean square of 2.03.", "The resistivity times λ is 24.2 × 10⁻¹⁶ Ω m² along b, 33.7 along c and 83.9 normal to the bc plane, with a harmonic mean of 36.1.", "The mean plasma frequency is 1.46 eV for the majority spin and 1.41 eV for the minority spin, which add in squares. In these sums the two spins have 0.19 and 0.21 states per eV and atom, with root-mean-square velocities of 3.04 and 2.77 × 10⁵ m/s. With one relaxation time, the current's spin polarisation is 3%, in favour of the majority spin."]}, "run_times": {"this_property": ["r²SCAN+rVV10 single point with band energies, 5 runs (12 atoms, 400 k-points, spin-polarised): from 46 s (bands at 88 k-points) to 1.7 min (bands at 574 k-points) on 16 vCPUs (AMD EPYC), summing to 5.4 min.", "BoltzTraP2, band interpolation and Boltzmann transport, 3 runs (12 atoms, 14 bands): from 4 s (88 irreducible k-points) to 7 s (574 irreducible k-points) on 4 vCPUs (AMD EPYC), summing to 15 s.", "Together these used 87 vCPU-minutes."]}}